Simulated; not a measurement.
{"formula": "InPS4", "space_group": "I-4", "property": "relaxed structure and ground state", "method": {"name": "r²SCAN", "program": "VASP 6.6.1", "in_general": "The crystal is relaxed with density functional theory in VASP, a plane-wave PAW code, using r²SCAN, a meta-GGA functional, with spin. DFT starts from a learned potential's guess (PET-MAD or PET-OMat) where that lies near the starting structure, and from the starting structure too where the guess goes far. A few collinear magnetic orders are tried wherever a moment survives, and the relaxation keeps the starting symmetry unless such an order lowers it. All this is at 0 K, for perfectly ordered crystals, without zero-point energy, spin–orbit coupling, a Hubbard U or long-range dispersion forces. VASP gives the energies, forces and stresses, and our own optimiser moves the atoms and the cell, with the stress corrected for the finite cutoff."}, "values": {"volume_Å3_per_atom": 24.96, "density_g_per_cm3": 3.04, "formation_energy_eV_per_atom": -0.494, "cohesive_energy_eV_per_atom": 3.41, "band_gap_eV": 2.87, "least_direct_gap_eV": 2.93, "magnetic_order": "none"}, "structure": {"cell": {"a": 5.766, "c": 9.006}, "sites": [["In", "2a", 0, 0, 0], ["P", "2c", 0, 0.5, 0.25], ["S", "8g", 0.1952, 0.2694, 0.3694]], "relaxed_in": "r²SCAN", "starting_structure": "a measured one from the Crystallography Open Database", "before_relaxation": {"space_group": "I-4", "cell": {"a": 5.623, "c": 9.058}, "sites": [["In", "2a", 0, 0, 0], ["P", "2c", 0, 0.5, 0.25], ["S", "8g", 0.1943, 0.2611, 0.3698]]}}, "measured": ["Measured at an unlisted temperature: a = 5.623 Å and c = 9.058 Å (Diehl and Carpentier, Acta Crystallographica B 34, 1097, 1978; COD 2106498). The relaxed volume is 4.5% larger. In the measured cell, the relaxed fractional coordinates put every atom within 0.05 Å of its measured place."], "notes_on_the_results": {"notes": ["Relaxed InPS₄: space group I-4, 6 atoms in the primitive cell, 24.96 Å³ per atom, 3.04 g/cm³", "Neighbours: In has 4 S at 2.50 Å [InS₄ tetrahedron, angles 103 to 124°]. P has 4 S at 2.05 Å. S has 1 P at 2.05 Å and 1 In at 2.50 Å (P–S–In 107°).", "Formation energy: −0.494 eV per atom, from tetragonal In (space group I4/mmm), black P (space group Cmce; measured enthalpies start from red P or else from white P, which lies higher) and orthorhombic S₈ (space group Fddd).", "Magnetism: no moments survive from a start with parallel spins.", "Band gap (r²SCAN): 2.87 eV, indirect, from the zone-boundary point k = (0.5, 0.5, 0) to Γ. The least direct gap is 2.93 eV, at the zone-boundary point k = (0.5, 0.5, 0). Here k is in the reciprocal axes of the conventional cell."]}, "run_times": {"this_calculation": ["VASP, r²SCAN single point, 2 runs (6 atoms): 53 s (32 k-points, spin-polarised, light settings) and 67 s (5×5×5 k-mesh) on 4 vCPUs (AMD EPYC).", "The learned potential PET-OMat, finite-difference Hessian to precondition DFT's relaxation (6 atoms): 12 s on 4 vCPUs (Intel Xeon).", "VASP, r²SCAN relaxation (6 atoms, 32 k-points, 3 steps): 2.0 min on 4 vCPUs (AMD EPYC).", "VASP, r²SCAN single point with band energies (6 atoms, 4×4×4 k-mesh, bands at 94 k-points): 3.2 min on 4 vCPUs (AMD EPYC).", "Together these used 30 vCPU-minutes."]}}